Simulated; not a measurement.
{"material": "monolayer GaSe on TiN(110)", "family": "contacts to monolayer semiconductors", "design": {"channel": "GaSe", "contact": "TiN", "face": "(110)"}, "system": "monolayer GaSe on TiN(110)", "channel": "GaSe", "contact": "TiN", "contact_structure": "rock salt", "contact_face": "(110)", "method": "One unstrained sheet on a slab of the contact, relaxed in r²SCAN+rVV10 by our DFT code, with 0.1 eV of Gaussian smearing, from a structure that the learned potential PET-MAD had chosen and relaxed. The free sheet's HSE06 band edges, with spin–orbit shifts from r²SCAN in VASP, are placed by the electrostatic potential at the sheet's innermost atoms. The values are the cells' weighted mean.", "check_against_measurements": {"summary": "Against published spectra of 18 monolayers on clean conductors (such as those of Bruix et al.), hole barriers were 0.20 eV off (root mean square, and 0.64 at worst), and the change from one channel to another 0.13 eV off, while three monolayer transistors' electron barriers (Xing et al. and Liu et al.) were 0.16 to 0.63 eV under the calculated ones. The change from one contact to another is much less sure: in those spectra it was 0.23 eV off, no better than predicting no change (0.20), and in devices, mostly of thicker flakes that were calculated as one sheet, it was 0.34 eV off against 0.42, a gain that rests on one laboratory's series, with only 5 of 14 large calculated changes measured at half their size or more. One more measured contact gave no result, as its relaxation didn't settle. A later comparison, with one spectrum each of MoSSe, WSSe, PtTe₂, phosphorene, arsenene and PbI₂ (such as that of Sakano et al.), was worse: their hole barriers were 0.38 eV off (0.73 for phosphorene), and a change of channel 0.41 eV, against 0.73 for predicting none. Beyond those, only the dichalcogenides of Mo and W, PtSe₂, InSe and GaSe were compared. The other properties, the metallic compounds and most of the other contacts weren't.", "properties": {"electron barrier": {"bar": "missed, with an error of 0.23 eV in a change of contact in spectra, against 0.20 for predicting no change, though it met the bar in devices and, over all the spectra, for a change of channel", "least_change_taken_as_resolved": "0.45 eV"}, "hole barrier": {"bar": "missed, with an error of 0.23 eV in a change of contact in spectra, against 0.20 for predicting no change, though it met the bar in devices and, over all the spectra, for a change of channel", "least_change_taken_as_resolved": "0.45 eV"}}, "failed": {"a barrier's change between two contacts, against spectra": "an error in a change of 0.23 eV, against a bar of 0.40 and 0.20 for predicting no change, though it beat that against devices"}}, "limits": "This is an ideal, clean and static contact to an undoped sheet, unlike a metal that is evaporated straight onto one. The free sheet's edges are moved rigidly, which leaves out the contact's screening of the gap and the mixing of their states. Barriers read from transistors can be far lower. Only pure Fe, Co and Ni have spin, and no charge density wave is looked for, though a contact's free top layer can relax into one. The sheet can shift one thin slab's work function by up to about 0.3 eV.", "caution": "Some of these results are doubtful; see the notes after them.", "definitions": "The electron barrier is the sheet's conduction edge less the Fermi level, and the hole barrier the Fermi level less its valence edge. The spacing is between the two facing planes of atoms. The work of separation parts the two without letting either relax.", "free_sheet": {"structure": "GaSe type", "lattice_A": [3.75, 3.75], "ionisation_energy_eV": 6.312, "electron_affinity_eV": 3.324}, "values": {"electron_barrier_eV": 0.893, "hole_barrier_eV": 2.095, "work_function_of_slab_underside_eV": 3.081, "vacuum_level_change_on_adding_sheet_eV": 1.16, "rigid_work_of_separation_J_per_m2": 1.522, "spacing_between_outer_planes_A": 2.605}, "cells": [{"contact_thickness": "6 planes", "contact_strains": [0.0095, -0.044], "area_A2": 97.44, "weight": 0.5, "values": {"electron_barrier_eV": 0.897, "hole_barrier_eV": 2.091, "work_function_of_slab_underside_eV": 3.034, "vacuum_level_change_on_adding_sheet_eV": 1.211, "rigid_work_of_separation_J_per_m2": 1.52, "spacing_between_outer_planes_A": 2.607}, "largest_force_eV_per_A": 0.026, "structure_from_learned_potential": {"cell_A": [[-1.875, 9.743, 0.0], [-9.376, -3.248, 0.0], [0.0, 0.0, 29.009]], "symbols": ["Ga", "Ga", "Se", "Se", "Ga", "Ga", "Se", "Se", "Ga", "Ga", "Se", "Se", "Ga", "Ga", "Se", "Se", "Ga", "Ga", "Se", "Se", "Ga", "Ga", "Se", "Se", "Ga", "Ga", "Se", "Se", "Ga", "Ga", "Se", "Se", "Ti", "Ti", "Ti", "Ti", "Ti", "Ti", "Ti", "Ti", "N", "N", "N", "N", "N", "N", "N", "N", "Ti", "Ti", "Ti", "Ti", "Ti", "Ti", "Ti", "Ti", "N", "N", "N", "N", "N", "N", "N", "N", "Ti", "Ti", "Ti", "Ti", "Ti", "Ti", "Ti", "Ti", "N", "N", "N", "N", "N", "N", "N", "N", "Ti", "Ti", "Ti", "Ti", "Ti", "Ti", "Ti", "Ti", "N", "N", "N", "N", "N", "N", "N", "N", "Ti", "Ti", "Ti", "Ti", "Ti", "Ti", "Ti", "Ti", "N", "N", "N", "N", "N", "N", "N", "N", "Ti", "Ti", "Ti", "Ti", "Ti", "Ti", "Ti", "Ti", "N", "N", "N", "N", "N", "N", "N", "N"], "positions_A": [[-12.634, 4.733, 20.888], [-12.711, 4.711, 18.472], [-12.632, 6.918, 22.009], [-12.426, 6.859, 17.255], [-14.476, 7.955, 20.75], [-14.406, 7.918, 18.266], [-14.472, 10.147, 21.852], [-14.548, 10.125, 17.083], [-8.897, 4.707, 20.771], [-8.984, 4.748, 18.294], [-8.871, 6.868, 21.989], [-8.84, 6.964, 17.276], [-10.737, 8.011, 20.891], [-10.669, 8.039, 18.468], [-10.726, 10.209, 21.934], [-10.655, 10.146, 17.034], [-12.593, 11.233, 20.69], [-12.607, 11.24, 18.186], [-12.617, 13.355, 21.96], [-12.832, 13.45, 17.106], [-5.156, 4.704, 20.757], [-5.235, 4.672, 18.278], [-5.128, 6.852, 22.001], [-5.214, 6.884, 17.275], [-6.987, 8.024, 20.916], [-7.0, 7.983, 18.496], [-6.982, 10.21, 21.992], [-6.802, 10.038, 16.984], [-8.831, 11.224, 20.695], [-8.719, 11.252, 18.129], [-8.886, 13.368, 21.917], [-9.058, 13.477, 16.909], [-4.694, -1.597, 14.425], [-8.679, -0.375, 14.414], [-0.026, 0.002, 14.424], [-4.007, 1.206, 14.416], [-7.953, 2.446, 14.443], [-3.274, 4.044, 14.41], [-7.25, 5.228, 14.434], [-2.549, 6.895, 14.42], [-1.296, 3.444, 14.475], [-5.257, 4.672, 14.487], [-5.982, 1.83, 14.474], [-9.923, 3.017, 14.466], [-4.533, 7.516, 14.484], [-9.274, 5.869, 14.508], [-2.03, 0.62, 14.462], [-6.684, -1.019, 14.504], [-4.917, 6.1, 13.127], [-7.034, -2.445, 13.139], [-9.605, 4.469, 13.114], [-2.345, -0.814, 13.104], [-6.332, 0.402, 13.11], [-1.645, 2.03, 13.107], [-5.623, 3.252, 13.107], [-0.929, 4.868, 13.105], [-9.028, -1.832, 13.076], [-3.635, 2.639, 13.055], [-4.341, -0.206, 13.054], [-8.318, 1.015, 13.05], [-2.923, 5.483, 13.064], [-7.613, 3.854, 13.051], [-2.223, 8.323, 13.072], [-6.913, 6.698, 13.083], [-3.282, 4.06, 11.543], [-7.266, 5.278, 11.543], [-7.969, 2.436, 11.543], [-2.578, 6.902, 11.543], [-4.688, -1.624, 11.543], [0.0, 0.0, 11.543], [-3.985, 1.218, 11.543], [-8.672, -0.406, 11.543], [-9.258, 5.887, 11.512], [-1.992, 0.609, 11.512], [-4.571, 7.51, 11.512], [-6.68, -1.015, 11.512], [-1.289, 3.451, 11.512], [-5.977, 1.827, 11.512], [-9.962, 3.045, 11.512], [-5.274, 4.669, 11.512], [-1.641, 2.03, 9.979], [-5.625, 3.248, 9.979], [-6.328, 0.406, 9.979], [-0.938, 4.872, 9.979], [-4.922, 6.09, 9.979], [-9.61, 4.466, 9.979], [-2.344, -0.812, 9.979], [-7.032, -2.436, 9.979], [-7.618, 3.857, 10.02], [-2.227, 8.322, 10.02], [-2.93, 5.481, 10.02], [-6.914, 6.699, 10.02], [-9.024, -1.827, 10.02], [-4.336, -0.203, 10.02], [-8.321, 1.015, 10.02], [-3.633, 2.639, 10.02], [0.0, 0.0, 8.432], [-3.985, 1.218, 8.432], [-4.688, -1.624, 8.432], [-8.672, -0.406, 8.432], [-3.282, 4.06, 8.432], [-7.969, 2.436, 8.432], [-2.578, 6.902, 8.432], [-7.266, 5.278, 8.432], [-5.977, 1.827, 8.475], [-9.962, 3.045, 8.475], [-1.289, 3.451, 8.475], [-5.274, 4.669, 8.475], [-9.258, 5.887, 8.475], [-4.571, 7.51, 8.475], [-6.68, -1.015, 8.475], [-1.992, 0.609, 8.475], [-9.61, 4.466, 7.156], [-2.344, -0.812, 7.156], [-4.922, 6.09, 7.156], [-7.032, -2.436, 7.156], [-1.641, 2.03, 7.156], [-6.328, 0.406, 7.156], [-0.938, 4.872, 7.156], [-5.625, 3.248, 7.156], [-4.336, -0.203, 7.0], [-8.321, 1.015, 7.0], [-9.024, -1.827, 7.0], [-3.633, 2.639, 7.0], [-7.618, 3.857, 7.0], [-2.93, 5.481, 7.0], [-6.914, 6.699, 7.0], [-2.227, 8.322, 7.0]]}, "structure_after_dft": {"cell_A": [[-1.875, 9.743, 0.0], [-9.376, -3.248, 0.0], [0.0, 0.0, 29.009]], "symbols": ["Ga", "Ga", "Se", "Se", "Ga", "Ga", "Se", "Se", "Ga", "Ga", "Se", "Se", "Ga", "Ga", "Se", "Se", "Ga", "Ga", "Se", "Se", "Ga", "Ga", "Se", "Se", "Ga", "Ga", "Se", "Se", "Ga", "Ga", "Se", "Se", "Ti", "Ti", "Ti", "Ti", "Ti", "Ti", "Ti", "Ti", "N", "N", "N", "N", "N", "N", "N", "N", "Ti", "Ti", "Ti", "Ti", "Ti", "Ti", "Ti", "Ti", "N", "N", "N", "N", "N", "N", "N", "N", "Ti", "Ti", "Ti", "Ti", "Ti", "Ti", "Ti", "Ti", "N", "N", "N", "N", "N", "N", "N", "N", "Ti", "Ti", "Ti", "Ti", "Ti", "Ti", "Ti", "Ti", "N", "N", "N", "N", "N", "N", "N", "N", "Ti", "Ti", "Ti", "Ti", "Ti", "Ti", "Ti", "Ti", "N", "N", "N", "N", "N", "N", "N", "N", "Ti", "Ti", "Ti", "Ti", "Ti", "Ti", "Ti", "Ti", "N", "N", "N", "N", "N", "N", "N", "N"], "positions_A": [[-12.813, 4.421, 20.755], [-12.935, 4.397, 18.353], [-12.787, 6.587, 21.894], [-12.438, 6.587, 17.223], [-14.625, 7.647, 20.648], [-14.451, 7.562, 18.176], [-14.655, 9.841, 21.707], [-14.607, 9.777, 17.044], [-9.012, 4.391, 20.614], [-9.148, 4.583, 18.169], [-9.001, 6.559, 21.829], [-9.01, 6.84, 17.28], [-10.907, 7.754, 20.857], [-10.77, 7.948, 18.453], [-10.961, 9.872, 22.038], [-10.601, 10.094, 17.107], [-12.724, 10.9, 20.651], [-12.669, 10.941, 18.173], [-12.761, 13.075, 21.789], [-12.969, 13.15, 17.127], [-5.343, 4.396, 20.554], [-5.545, 3.637, 18.241], [-5.268, 6.495, 21.874], [-5.323, 6.45, 17.236], [-7.094, 7.736, 20.817], [-7.002, 7.634, 18.406], [-7.056, 9.872, 21.978], [-6.856, 9.688, 16.945], [-9.035, 10.732, 20.74], [-8.482, 11.074, 18.363], [-9.059, 13.024, 21.779], [-9.329, 13.587, 16.62], [-4.666, -1.611, 14.481], [-8.696, -0.389, 14.465], [-0.044, 0.003, 14.47], [-4.005, 1.212, 14.465], [-7.962, 2.451, 14.464], [-3.267, 4.04, 14.443], [-7.258, 5.252, 14.454], [-2.532, 6.889, 14.46], [-1.294, 3.453, 14.478], [-5.261, 4.671, 14.461], [-5.973, 1.825, 14.482], [-9.938, 3.034, 14.447], [-4.548, 7.52, 14.47], [-9.272, 5.878, 14.465], [-2.028, 0.623, 14.456], [-6.686, -1.023, 14.491], [-4.918, 6.092, 13.148], [-7.033, -2.437, 13.166], [-9.611, 4.476, 13.109], [-2.341, -0.819, 13.121], [-6.34, 0.405, 13.134], [-1.65, 2.027, 13.121], [-5.618, 3.243, 13.114], [-0.925, 4.87, 13.117], [-9.027, -1.834, 13.089], [-3.634, 2.638, 13.077], [-4.343, -0.206, 13.084], [-8.323, 1.001, 13.08], [-2.924, 5.486, 13.079], [-7.614, 3.854, 13.072], [-2.226, 8.325, 13.086], [-6.908, 6.715, 13.085], [-3.282, 4.06, 11.575], [-7.266, 5.278, 11.575], [-7.969, 2.436, 11.575], [-2.578, 6.902, 11.575], [-4.688, -1.624, 11.575], [0.0, 0.0, 11.575], [-3.985, 1.218, 11.575], [-8.672, -0.406, 11.575], [-9.258, 5.887, 11.53], [-1.992, 0.609, 11.53], [-4.571, 7.51, 11.53], [-6.68, -1.015, 11.53], [-1.289, 3.451, 11.53], [-5.977, 1.827, 11.53], [-9.962, 3.045, 11.53], [-5.274, 4.669, 11.53], [-1.641, 2.03, 10.007], [-5.625, 3.248, 10.007], [-6.328, 0.406, 10.007], [-0.938, 4.872, 10.007], [-4.922, 6.09, 10.007], [-9.61, 4.466, 10.007], [-2.344, -0.812, 10.007], [-7.032, -2.436, 10.007], [-7.618, 3.857, 10.038], [-2.227, 8.322, 10.038], [-2.93, 5.481, 10.038], [-6.914, 6.699, 10.038], [-9.024, -1.827, 10.038], [-4.336, -0.203, 10.038], [-8.321, 1.015, 10.038], [-3.633, 2.639, 10.038], [0.0, 0.0, 8.446], [-3.985, 1.218, 8.446], [-4.688, -1.624, 8.446], [-8.672, -0.406, 8.446], [-3.282, 4.06, 8.446], [-7.969, 2.436, 8.446], [-2.578, 6.902, 8.446], [-7.266, 5.278, 8.446], [-5.977, 1.827, 8.509], [-9.962, 3.045, 8.509], [-1.289, 3.451, 8.509], [-5.274, 4.669, 8.509], [-9.258, 5.887, 8.509], [-4.571, 7.51, 8.509], [-6.68, -1.015, 8.509], [-1.992, 0.609, 8.509], [-9.61, 4.466, 7.173], [-2.344, -0.812, 7.173], [-4.922, 6.09, 7.173], [-7.032, -2.436, 7.173], [-1.641, 2.03, 7.173], [-6.328, 0.406, 7.173], [-0.938, 4.872, 7.173], [-5.625, 3.248, 7.173], [-4.336, -0.203, 7.035], [-8.321, 1.015, 7.035], [-9.024, -1.827, 7.035], [-3.633, 2.639, 7.035], [-7.618, 3.857, 7.035], [-2.93, 5.481, 7.035], [-6.914, 6.699, 7.035], [-2.227, 8.322, 7.035]]}}, {"contact_thickness": "7 planes", "contact_strains": [0.0095, -0.044], "area_A2": 97.44, "weight": 0.5, "values": {"electron_barrier_eV": 0.889, "hole_barrier_eV": 2.099, "work_function_of_slab_underside_eV": 3.128, "vacuum_level_change_on_adding_sheet_eV": 1.109, "rigid_work_of_separation_J_per_m2": 1.525, "spacing_between_outer_planes_A": 2.603}, "largest_force_eV_per_A": 0.031, "structure_from_learned_potential": {"cell_A": [[-1.875, 9.743, 0.0], [-9.376, -3.248, 0.0], [0.0, 0.0, 30.536]], "symbols": ["Ga", "Ga", "Se", "Se", "Ga", "Ga", "Se", "Se", "Ga", "Ga", "Se", "Se", "Ga", "Ga", "Se", "Se", "Ga", "Ga", "Se", "Se", "Ga", "Ga", "Se", "Se", "Ga", "Ga", "Se", "Se", "Ga", "Ga", "Se", "Se", "Ti", "Ti", "Ti", "Ti", "Ti", "Ti", "Ti", "Ti", "N", "N", "N", "N", "N", "N", "N", "N", "Ti", "Ti", "Ti", "Ti", "Ti", "Ti", "Ti", "Ti", "N", "N", "N", "N", "N", "N", "N", "N", "Ti", "Ti", "Ti", "Ti", "Ti", "Ti", "Ti", "Ti", "N", "N", "N", "N", "N", "N", "N", "N", "Ti", "Ti", "Ti", "Ti", "Ti", "Ti", "Ti", "Ti", "N", "N", "N", "N", "N", "N", "N", "N", "Ti", "Ti", "Ti", "Ti", "Ti", "Ti", "Ti", "Ti", "N", "N", "N", "N", "N", "N", "N", "N", "Ti", "Ti", "Ti", "Ti", "Ti", "Ti", "Ti", "Ti", "N", "N", "N", "N", "N", "N", "N", "N", "Ti", "Ti", "Ti", "Ti", "Ti", "Ti", "Ti", "Ti", "N", "N", "N", "N", "N", "N", "N", "N"], "positions_A": [[-12.64, 4.735, 22.414], [-12.716, 4.715, 19.998], [-12.637, 6.92, 23.536], [-12.432, 6.862, 18.781], [-14.481, 7.957, 22.277], [-14.41, 7.92, 19.793], [-14.478, 10.15, 23.377], [-14.552, 10.127, 18.608], [-8.902, 4.708, 22.296], [-8.987, 4.75, 19.819], [-8.876, 6.87, 23.514], [-8.846, 6.966, 18.801], [-10.742, 8.013, 22.416], [-10.675, 8.04, 19.994], [-10.731, 10.211, 23.459], [-10.66, 10.148, 18.56], [-12.598, 11.235, 22.216], [-12.612, 11.243, 19.712], [-12.622, 13.357, 23.485], [-12.836, 13.452, 18.631], [-5.162, 4.707, 22.281], [-5.24, 4.676, 19.802], [-5.133, 6.853, 23.526], [-5.219, 6.888, 18.799], [-6.992, 8.026, 22.442], [-7.005, 7.984, 20.022], [-6.987, 10.212, 23.518], [-6.807, 10.041, 18.512], [-8.836, 11.226, 22.221], [-8.724, 11.254, 19.656], [-8.891, 13.37, 23.443], [-9.062, 13.478, 18.433], [-4.695, -1.599, 15.95], [-8.678, -0.375, 15.941], [-0.025, 0.002, 15.95], [-4.007, 1.207, 15.942], [-7.953, 2.446, 15.97], [-3.274, 4.044, 15.936], [-7.248, 5.227, 15.96], [-2.549, 6.894, 15.946], [-1.296, 3.445, 16.001], [-5.257, 4.672, 16.013], [-5.982, 1.83, 16.0], [-9.923, 3.017, 15.992], [-4.532, 7.515, 16.01], [-9.274, 5.87, 16.034], [-2.03, 0.62, 15.987], [-6.684, -1.02, 16.029], [-4.917, 6.1, 14.645], [-7.033, -2.445, 14.657], [-9.604, 4.47, 14.633], [-2.345, -0.814, 14.623], [-6.333, 0.402, 14.628], [-1.646, 2.029, 14.626], [-5.623, 3.252, 14.626], [-0.929, 4.869, 14.624], [-9.028, -1.832, 14.604], [-3.635, 2.639, 14.583], [-4.341, -0.206, 14.583], [-8.318, 1.015, 14.579], [-2.923, 5.482, 14.592], [-7.613, 3.854, 14.579], [-2.223, 8.323, 14.601], [-6.912, 6.698, 14.61], [-3.282, 4.06, 13.072], [-7.266, 5.278, 13.072], [-7.969, 2.436, 13.072], [-2.578, 6.902, 13.072], [-4.688, -1.624, 13.072], [0.0, 0.0, 13.072], [-3.985, 1.218, 13.072], [-8.672, -0.406, 13.072], [-9.258, 5.887, 13.036], [-1.992, 0.609, 13.036], [-4.571, 7.51, 13.036], [-6.68, -1.015, 13.036], [-1.289, 3.451, 13.036], [-5.977, 1.827, 13.036], [-9.962, 3.045, 13.036], [-5.274, 4.669, 13.036], [-1.641, 2.03, 11.526], [-5.625, 3.248, 11.526], [-6.328, 0.406, 11.526], [-0.938, 4.872, 11.526], [-4.922, 6.09, 11.526], [-9.61, 4.466, 11.526], [-2.344, -0.812, 11.526], [-7.032, -2.436, 11.526], [-7.618, 3.857, 11.526], [-2.227, 8.322, 11.526], [-2.93, 5.481, 11.526], [-6.914, 6.699, 11.526], [-9.024, -1.827, 11.526], [-4.336, -0.203, 11.526], [-8.321, 1.015, 11.526], [-3.633, 2.639, 11.526], [0.0, 0.0, 9.982], [-3.985, 1.218, 9.982], [-4.688, -1.624, 9.982], [-8.672, -0.406, 9.982], [-3.282, 4.06, 9.982], [-7.969, 2.436, 9.982], [-2.578, 6.902, 9.982], [-7.266, 5.278, 9.982], [-5.977, 1.827, 10.022], [-9.962, 3.045, 10.022], [-1.289, 3.451, 10.022], [-5.274, 4.669, 10.022], [-9.258, 5.887, 10.022], [-4.571, 7.51, 10.022], [-6.68, -1.015, 10.022], [-1.992, 0.609, 10.022], [-9.61, 4.466, 8.436], [-2.344, -0.812, 8.436], [-4.922, 6.09, 8.436], [-7.032, -2.436, 8.436], [-1.641, 2.03, 8.436], [-6.328, 0.406, 8.436], [-0.938, 4.872, 8.436], [-5.625, 3.248, 8.436], [-4.336, -0.203, 8.474], [-8.321, 1.015, 8.474], [-9.024, -1.827, 8.474], [-3.633, 2.639, 8.474], [-7.618, 3.857, 8.474], [-2.93, 5.481, 8.474], [-6.914, 6.699, 8.474], [-2.227, 8.322, 8.474], [-7.969, 2.436, 7.156], [-2.578, 6.902, 7.156], [-3.282, 4.06, 7.156], [-7.266, 5.278, 7.156], [-9.376, -3.248, 7.156], [-4.688, -1.624, 7.156], [-8.672, -0.406, 7.156], [-3.985, 1.218, 7.156], [-4.571, 7.51, 7.0], [-6.68, -1.015, 7.0], [-9.258, 5.887, 7.0], [-1.992, 0.609, 7.0], [-5.977, 1.827, 7.0], [-1.289, 3.451, 7.0], [-5.274, 4.669, 7.0], [-9.962, 3.045, 7.0]]}, "structure_after_dft": {"cell_A": [[-1.875, 9.743, 0.0], [-9.376, -3.248, 0.0], [0.0, 0.0, 30.536]], "symbols": ["Ga", "Ga", "Se", "Se", "Ga", "Ga", "Se", "Se", "Ga", "Ga", "Se", "Se", "Ga", "Ga", "Se", "Se", "Ga", "Ga", "Se", "Se", "Ga", "Ga", "Se", "Se", "Ga", "Ga", "Se", "Se", "Ga", "Ga", "Se", "Se", "Ti", "Ti", "Ti", "Ti", "Ti", "Ti", "Ti", "Ti", "N", "N", "N", "N", "N", "N", "N", "N", "Ti", "Ti", "Ti", "Ti", "Ti", "Ti", "Ti", "Ti", "N", "N", "N", "N", "N", "N", "N", "N", "Ti", "Ti", "Ti", "Ti", "Ti", "Ti", "Ti", "Ti", "N", "N", "N", "N", "N", "N", "N", "N", "Ti", "Ti", "Ti", "Ti", "Ti", "Ti", "Ti", "Ti", "N", "N", "N", "N", "N", "N", "N", "N", "Ti", "Ti", "Ti", "Ti", "Ti", "Ti", "Ti", "Ti", "N", "N", "N", "N", "N", "N", "N", "N", "Ti", "Ti", "Ti", "Ti", "Ti", "Ti", "Ti", "Ti", "N", "N", "N", "N", "N", "N", "N", "N", "Ti", "Ti", "Ti", "Ti", "Ti", "Ti", "Ti", "Ti", "N", "N", "N", "N", "N", "N", "N", "N"], "positions_A": [[-12.828, 4.416, 22.277], [-12.952, 4.398, 19.874], [-12.801, 6.581, 23.423], [-12.45, 6.589, 18.752], [-14.639, 7.643, 22.179], [-14.464, 7.559, 19.708], [-14.67, 9.839, 23.236], [-14.62, 9.774, 18.574], [-9.027, 4.389, 22.142], [-9.165, 4.584, 19.699], [-9.013, 6.555, 23.362], [-9.028, 6.842, 18.809], [-10.919, 7.75, 22.391], [-10.786, 7.95, 19.988], [-10.974, 9.868, 23.573], [-10.61, 10.098, 18.638], [-12.736, 10.897, 22.183], [-12.681, 10.94, 19.704], [-12.776, 13.074, 23.317], [-12.983, 13.148, 18.652], [-5.356, 4.394, 22.08], [-5.559, 3.625, 19.772], [-5.281, 6.492, 23.4], [-5.343, 6.456, 18.752], [-7.108, 7.732, 22.346], [-7.018, 7.633, 19.936], [-7.069, 9.867, 23.51], [-6.869, 9.688, 18.475], [-9.049, 10.726, 22.275], [-8.493, 11.067, 19.898], [-9.072, 13.022, 23.306], [-9.338, 13.589, 18.153], [-4.665, -1.612, 16.023], [-8.697, -0.388, 16.003], [-0.037, 0.002, 16.008], [-4.005, 1.212, 16.003], [-7.965, 2.45, 16.001], [-3.269, 4.04, 15.98], [-7.251, 5.252, 15.989], [-2.541, 6.891, 15.996], [-1.295, 3.452, 16.004], [-5.262, 4.669, 15.988], [-5.973, 1.826, 16.008], [-9.935, 3.035, 15.972], [-4.544, 7.521, 15.996], [-9.273, 5.879, 15.989], [-2.03, 0.623, 15.98], [-6.686, -1.023, 16.017], [-4.918, 6.092, 14.66], [-7.031, -2.436, 14.682], [-9.61, 4.474, 14.627], [-2.342, -0.816, 14.638], [-6.338, 0.405, 14.652], [-1.649, 2.027, 14.637], [-5.618, 3.242, 14.63], [-0.928, 4.871, 14.634], [-9.027, -1.834, 14.626], [-3.634, 2.638, 14.614], [-4.343, -0.206, 14.62], [-8.324, 1.001, 14.615], [-2.923, 5.486, 14.616], [-7.614, 3.854, 14.608], [-2.226, 8.326, 14.624], [-6.908, 6.716, 14.621], [-3.282, 4.06, 13.108], [-7.266, 5.278, 13.108], [-7.969, 2.436, 13.108], [-2.578, 6.902, 13.108], [-4.688, -1.624, 13.108], [0.0, 0.0, 13.108], [-3.985, 1.218, 13.108], [-8.672, -0.406, 13.108], [-9.258, 5.887, 13.056], [-1.992, 0.609, 13.056], [-4.571, 7.51, 13.056], [-6.68, -1.015, 13.056], [-1.289, 3.451, 13.056], [-5.977, 1.827, 13.056], [-9.962, 3.045, 13.056], [-5.274, 4.669, 13.056], [-1.641, 2.03, 11.562], [-5.625, 3.248, 11.562], [-6.328, 0.406, 11.562], [-0.938, 4.872, 11.562], [-4.922, 6.09, 11.562], [-9.61, 4.466, 11.562], [-2.344, -0.812, 11.562], [-7.032, -2.436, 11.562], [-7.618, 3.857, 11.56], [-2.227, 8.322, 11.56], [-2.93, 5.481, 11.56], [-6.914, 6.699, 11.56], [-9.024, -1.827, 11.56], [-4.336, -0.203, 11.56], [-8.321, 1.015, 11.56], [-3.633, 2.639, 11.56], [0.0, 0.0, 10.027], [-3.985, 1.218, 10.027], [-4.688, -1.624, 10.027], [-8.672, -0.406, 10.027], [-3.282, 4.06, 10.027], [-7.969, 2.436, 10.027], [-2.578, 6.902, 10.027], [-7.266, 5.278, 10.027], [-5.977, 1.827, 10.062], [-9.962, 3.045, 10.062], [-1.289, 3.451, 10.062], [-5.274, 4.669, 10.062], [-9.258, 5.887, 10.062], [-4.571, 7.51, 10.062], [-6.68, -1.015, 10.062], [-1.992, 0.609, 10.062], [-9.61, 4.466, 8.477], [-2.344, -0.812, 8.477], [-4.922, 6.09, 8.477], [-7.032, -2.436, 8.477], [-1.641, 2.03, 8.477], [-6.328, 0.406, 8.477], [-0.938, 4.872, 8.477], [-5.625, 3.248, 8.477], [-4.336, -0.203, 8.522], [-8.321, 1.015, 8.522], [-9.024, -1.827, 8.522], [-3.633, 2.639, 8.522], [-7.618, 3.857, 8.522], [-2.93, 5.481, 8.522], [-6.914, 6.699, 8.522], [-2.227, 8.322, 8.522], [-7.969, 2.436, 7.188], [-2.578, 6.902, 7.188], [-3.282, 4.06, 7.188], [-7.266, 5.278, 7.188], [-9.376, -3.248, 7.188], [-4.688, -1.624, 7.188], [-8.672, -0.406, 7.188], [-3.985, 1.218, 7.188], [-4.571, 7.51, 7.055], [-6.68, -1.015, 7.055], [-9.258, 5.887, 7.055], [-1.992, 0.609, 7.055], [-5.977, 1.827, 7.055], [-1.289, 3.451, 7.055], [-5.274, 4.669, 7.055], [-9.962, 3.045, 7.055]]}}], "notes_on_the_results": {"notes": ["in the first cell, the atoms of the sheet's lowest plane lie from 2.15 to 2.81 Å over the contact's top plane, and the barriers are means over places that differ by up to 0.41 eV", "in the second cell, the atoms of the sheet's lowest plane lie from 2.16 to 2.81 Å over the contact's top plane, and the barriers are means over places that differ by up to 0.41 eV", "a bond in the sheet has changed by over 10%, so the barriers only say where the free sheet's edges would lie"]}, "run_times": ["starting structure from the learned potential PET-MAD, 2 runs (128 to 144 atoms): 64 to 73 s each on 16 vCPUs (AMD EPYC, Intel Xeon).", "r²SCAN+rVV10 relaxation in our DFT code, 2 runs (128 to 144 atoms): 1,208 to 1,714 s each on 60 vCPUs (AMD EPYC).", "r²SCAN+rVV10 single point in our DFT code, 2 runs (128 to 144 atoms): 164 to 204 s each on 60 vCPUs (AMD EPYC).", "r²SCAN+rVV10 single points on the whole and its two parts in our DFT code, 2 runs (128 to 144 atoms): 144 to 269 s each on 60 vCPUs (AMD EPYC, Intel Xeon)."]}